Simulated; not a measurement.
{"formula": "Cs2YbF5", "space_group": "C2/m", "property": "Bader charges", "method": {"name": "r²SCAN, with Bader's analysis of the density", "program": "our DFT code", "known_error": "In our tests on over 100 crystals, our DFT code's and VASP's mean charges of an element differed by 0.01 e in the median, and by about 0.3 e at most, in perchlorates, where our DFT code's match a calculation with all the electrons."}, "notes": ["A Bader charge is not an oxidation state: in a salt it's usually smaller, and in an alloy it also counts how the atoms share the space.", "Our own script averages the atoms' charges, and gives any maximum of the density on a bond between two like atoms of a non-metal or metalloid to those atoms.", "The values leave out spin–orbit coupling.", "The remaining notes are on the crystal's structure and ground state.", "r²SCAN binds trivalent Yb too weakly, by about 0.6 eV for each Yb atom beyond its usual error, and divalent YbCl₂ by 0.4, in our tests against measurement. It also puts Yb's filled 4f levels too high, which narrows the gap of a compound of divalent Yb or closes it.", "Beside the open 4f shell of trivalent Ce, Eu or Yb, the gap in r²SCAN usually opens at the 4f levels, and was 4 to 8 times too narrow in our tests on five oxides.", "With spin–orbit coupling a gap in r²SCAN is usually too narrow, so it needn't be nearer the real one than the gap without.", "r²SCAN can choose the wrong magnetic order, or give one to a crystal that really has none."], "caution": "The crystal's structure or ground state is in some doubt; see the notes after the results.", "values": {"mean_charges_e": {"Cs": 0.92, "Yb": 2.3, "F": -0.83}, "mean_basin_volumes_Å3": {"Cs": 34.5, "Yb": 12.2, "F": 16.9}}, "structure": {"cell": {"a": 14.819, "b": 6.385, "c": 8.15, "beta": 120.06}, "sites": [["Cs", "4i", 0.0211, 0, 0.7553], ["Cs", "4i", 0.3312, 0, 0.7216], ["Yb", "4i", 0.3155, 0, 0.2176], ["F", "4e", 0.25, 0.25, 0], ["F", "4i", 0.1666, 0, 0.2001], ["F", "4i", 0.4399, 0, 0.1599], ["F", "8j", 0.1328, 0.2591, 0.5797]], "relaxed_in": "r²SCAN", "starting_structure": "a guess, made by putting other elements into another crystal's structure, and relaxing or resizing it with learned potentials"}, "ground_state": {"method": "r²SCAN", "program": "our DFT code", "energy_above_hull_meV_per_atom": 0, "magnetic_order": "ferromagnetic", "kind_of_order_is_decided_in_this_method": false}, "notes_on_the_results": {"notes": ["The remaining notes are on the crystal's structure and ground state.", "The magnetic order is undecided, since the lowest states are too close to rank with confidence.", "The gap depends on the order: in r²SCAN and on the same k-points, another state, with opposed spins and no net moment, has a gap that is 0.08 eV wider."]}, "run_times": {"this_property": ["Our DFT code, r²SCAN single point with Bader charges (16 atoms, 120 k-points, spin-polarised): 2.5 min on 16 vCPUs (AMD EPYC)."]}}